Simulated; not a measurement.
{"formula": "SrCoF4", "space_group": "I4_1/a", "property": "Bader charges", "method": {"name": "r²SCAN+U (U = 2.3 eV on Co), with Bader's analysis of the density", "program": "our DFT code", "known_error": "In our tests on over 100 crystals, our DFT code's and VASP's mean charges of an element differed by 0.01 e in the median, and by about 0.3 e at most, in perchlorates, where our DFT code's match a calculation with all the electrons."}, "notes": ["A Bader charge is not an oxidation state: in a salt it's usually smaller, and in an alloy it also counts how the atoms share the space.", "Our own script averages the atoms' charges, and gives any maximum of the density on a bond between two like atoms of a non-metal or metalloid to those atoms.", "The remaining notes are on the crystal's structure and ground state.", "In our tests on five chlorides and bromides, the gap in r²SCAN with a U was up to 1.5 eV too narrow. We have tested no fluoride, whose gap may be several eV too narrow.", "r²SCAN+U can choose the wrong magnetic order, or give one to a crystal that really has none."], "caution": "The crystal's structure or ground state is in some doubt; see the notes after the results.", "values": {"mean_charges_e": {"Sr": 1.73, "Co": 1.52, "F": -0.81}, "mean_basin_volumes_Å3": {"Sr": 15.9, "Co": 10.8, "F": 14.8}}, "structure": {"origin_choice": 2, "cell": {"a": 5.464, "c": 11.523}, "sites": [["Sr", "4a", 0, 0.25, 0.125], ["Co", "4b", 0, 0.25, 0.625], ["F", "16f", 0.175, -0.0021, 0.2856]], "relaxed_in": "r²SCAN+U (U = 2.3 eV on Co)", "starting_structure": "a calculated one from the Alexandria database"}, "ground_state": {"method": "r²SCAN+U", "program": "our DFT code", "energy_above_hull_meV_per_atom": 37, "magnetic_order": "antiferromagnetic"}, "notes_on_the_results": {"notes": ["The remaining notes are on the crystal's structure and ground state.", "Another structure of this formula, one built by analogy with a form of BaCoF₄, in space group Cmc2_1, lies 9 meV per atom below the crystal."]}, "run_times": {"this_property": ["Our DFT code, r²SCAN+U single point with Bader charges (12 atoms, 245 k-points, spin-polarised): 73 s on 4 vCPUs (AMD EPYC)."]}}